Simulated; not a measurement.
{"formula": "CuMgRhO4", "space_group": "Imma", "property": "relaxed structure and formation energy", "method": {"name": "r²SCAN", "program": "dft", "known_error": "On oxides and halides in our tests, it missed measured formation enthalpies by 0.07 eV per atom and volumes by 1% on average. Its competing phases and elements may have used any of our builds. Put on one zero, their energies agreed within 0.13 meV per atom in nine of ten, but about one magnetic run in fifty ended in another state."}, "notes": ["A learned potential took the relaxation's first steps, and DFT finished it. No distortion of lower symmetry was looked for, except any that an order of spins or orbitals brings, so the crystal may be unstable against one.", "The hull is built from a list of measured and predicted phases of these elements, in the same method. Most of those were relaxed by a learned potential and then loosely by DFT, which in a few left the potential's cell as it was.", "In our tests the cohesive energies of 22 transition metals missed by 0.4 eV per atom on average, and a compound carries its elements' errors in proportion.", "A label such as O1 counts that element's sites, in the structure's order.", "The formation energy is relative to fcc Cu, hcp Mg, fcc Rh and O₂ molecules.", "Our list of phases has no other structure of this formula, so none was compared.", "r²SCAN binds monovalent Cu in oxides too weakly against divalent Cu and the metal, by about 0.1 eV for each Cu atom in our test against measurement. So it makes Cu₂O unstable against CuO and Cu, though the real one is stable.", "Without a U, r²SCAN can turn an insulating oxide or halide with moments into a metal.", "r²SCAN can give a metal moments that are too large, or that the real one lacks, and can choose the wrong order."], "caution": "Some of these results are doubtful; see the notes after them.", "values": {"formation_energy_eV_per_atom": -1.415, "energy_above_hull_meV_per_atom": 64, "cohesive_energy_eV_per_atom": 4.62, "band_gap_eV": 0.0, "states_at_fermi_level_per_eV_per_atom": 0.11, "unenhanced_sommerfeld_coefficient_mJ_per_K2_per_mol_of_atoms": 0.26, "density_g_per_cm3": 5.65, "volume_Å3_per_atom": 10.69, "magnetic_order": "ferromagnetic", "kind_of_order_is_decided_in_this_method": false, "net_moment_μB_per_formula_unit": 2.0, "dimensions_of_bonding": 3, "is_polar": false, "nearest_neighbours_Å": {"Mg–O": 1.98, "Cu–O": 2.01, "Rh–O": 2.03}, "neighbours": {"Cu": "6 O (4 at 2.01 and 2 at 2.02 Å) [CuO₆ octahedron, angles 85 to 95°]", "Mg": "4 O at 1.98 Å [MgO₄ tetrahedron]", "Rh": "6 O at 2.03 Å [RhO₆ octahedron, angles 84 to 96°]", "O1": "1 Mg at 1.98 Å, 2 Cu at 2.01 Å and 1 Rh at 2.03 Å", "O2": "1 Mg at 1.98 Å, 1 Cu at 2.02 Å and 2 Rh at 2.03 Å"}, "shortest_distances_of_other_pairs_Å": {"Cu–Cu": 2.95, "Cu–Rh": 2.98, "Rh–Rh": 3.02, "Mg–Rh": 3.47, "Cu–Mg": 3.51, "Mg–Mg": 3.58}, "lowest_mixture_of_other_formulas": [{"formula": "RhO2", "space_group": "P4_2/mnm", "share_of_atoms": 0.429, "formation_energy_eV_per_atom": -0.956, "structure_is_from": "the Materials Project"}, {"formula": "CuO", "space_group": "C2/c", "share_of_atoms": 0.286, "formation_energy_eV_per_atom": -0.771, "structure_is_from": "the Materials Project"}, {"formula": "MgO", "space_group": "Fm-3m", "share_of_atoms": 0.286, "formation_energy_eV_per_atom": -2.973, "structure_is_from": "the Materials Project"}], "energy_above_that_mixture_meV_per_atom": 64}, "structure": {"cell": {"a": 5.895, "b": 6.03, "c": 8.42}, "sites": [["Cu", "4c", 0.25, 0.25, 0.25], ["Mg", "4e", 0, 0.25, 0.6293], ["Rh", "4a", 0, 0, 0], ["O", "8h", 0, 0.0232, 0.2401], ["O", "8i", 0.2291, 0.25, 1.0103]], "relaxed_in": "r²SCAN", "before_relaxation": {"source": "a calculated one from the Alexandria database", "space_group": "Imma", "cell": {"a": 5.846, "b": 6.316, "c": 8.509}, "sites": [["Cu", "4c", 0.25, 0.25, 0.25], ["Mg", "4e", 0, 0.25, 0.6875], ["Rh", "4a", 0, 0, 0], ["O", "8h", 0, 0.0559, 0.2328], ["O", "8i", 0.2133, 0.25, 0.9425]]}}, "notes_on_the_results": {"notes": ["The states at the Fermi level are averaged over about 0.1 eV. Its bands overlap so little that this average may be what gives it most of them, so they and the Sommerfeld coefficient are only rough.", "The crystal's relaxation moved far from the starting structure.", "Through its 6 O, Cu shares edges with 2 Cu and 4 Rh, and corners with 6 Mg. Through its 4 O, Mg shares corners with 6 Cu and 6 Rh. Through its 6 O, Rh shares edges with 4 Cu and 2 Rh, and corners with 6 Mg.", "The magnetic order is undecided, since the lowest states are too close to rank with confidence.", "It has no gap, as the valence and conduction bands overlap, by at least 0.13 eV."]}, "run_times": {"relaxation_and_ground_state": ["The learned potential PET-MAD, first guess at the structure, which DFT may not use (14 atoms): 17 s on 4 vCPUs (AMD EPYC).", "r²SCAN single point, 7 runs (14 atoms): from 9 s (180 k-points, light settings) to 18 s (192 k-points, spin-polarised, light settings) on 4 vCPUs (AMD EPYC), summing to 1.8 min.", "r²SCAN single point, 17 runs (spin-polarised): from 7 s (14 atoms, 192 k-points, light settings) to 41 s (28 atoms, 288 k-points) on 16 vCPUs (AMD EPYC), summing to 5.0 min.", "r²SCAN relaxation, 5 runs (spin-polarised): from 14 s (14 atoms, 245 k-points, 2 steps) to 45 s (14 atoms, 245 k-points, 13 steps) on 16 vCPUs (AMD EPYC), summing to 2.8 min.", "r²SCAN single point with band energies, 6 runs (14 atoms, 576 k-points, spin-polarised): from 15 s (bands at 40 k-points) to 39 s (bands at 380 k-points) on 16 vCPUs (AMD EPYC), summing to 2.4 min.", "Together these used 2.8 vCPU-hours."]}}